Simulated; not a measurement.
{"formula": "Sr3MnN4", "space_group": "P1", "property": "surface energy and work function", "of": {"face": "(1 0 0)", "terminations": ["Sr, with 2 N at 0.42 Å beneath it as cut", "Sr, with N at 0.23 Å and Sr at 0.42 Å beneath it as cut"]}, "method": {"name": "r²SCAN on a slab", "program": "dft", "known_error": "In our r²SCAN tests on four faces of Fe and Ni, work functions were 0.25 to 1.0 eV too low, and Fe's mean surface energy matched measurement; other magnets' are untested."}, "notes": ["The slab was started in the crystal's magnetic order, and no other was tried at the face.", "The surface stress is rough: in our test on one face of a metal, it went from 0.8 to 1.9 N/m with the mesh and the thickness.", "The moments are sizes, for each element's outermost atoms, however deep those lie. Each is within a sphere whose radius is about 0.4 of its atom's shortest bond, so a change in that bond at the face changes the value by that alone.", "The cut parts a slightly buckled plane of atoms, and a face that ends in the whole plane can have very different values.", "The slab's two sides differ, so its energy and stress are their means, and any pair of numbers is in the order of the terminations.", "The slab is bare and stoichiometric. A learned potential (PET-OMat) chose its cut and starting positions, from which r²SCAN relaxed it, with its middle held. A reconstruction may have been missed, and no other thickness was tried.", "The remaining notes are on the crystal's structure and ground state.", "r²SCAN can give a metal moments that are too large, or that the real one lacks, and can choose the wrong order."], "caution": "Some of these results are doubtful; see the notes after them.", "structure": {"cell": {"a": 6.417, "b": 9.005, "c": 9.313, "alpha": 83.87, "beta": 80.85, "gamma": 88.02}, "sites": [["Sr", "1a", 0, 0, 0], ["Sr", "1a", 0.0079, 0.5265, 0.4703], ["Sr", "1a", 0.0705, 0.8985, 0.4165], ["Sr", "1a", 0.2266, 0.4798, 0.8479], ["Sr", "1a", 0.2604, 0.2518, 0.2458], ["Sr", "1a", 0.3564, 0.9056, 0.7235], ["Sr", "1a", 0.4639, 0.7052, 0.127], ["Sr", "1a", 0.5267, 0.2759, 0.5949], ["Sr", "1a", 0.6126, 0.9796, 0.3387], ["Sr", "1a", 0.7411, 0.3376, 0.8705], ["Sr", "1a", 0.7667, 0.3693, 0.2361], ["Sr", "1a", 0.8331, 0.7416, 0.7709], ["Mn", "1a", 0.0573, 0.1656, 0.5848], ["Mn", "1a", 0.4894, 0.0596, 0.0227], ["Mn", "1a", 0.5033, 0.6283, 0.5507], ["Mn", "1a", 0.9827, 0.6533, 0.0897], ["N", "1a", 0.0757, 0.3229, 0.6677], ["N", "1a", 0.1247, 0.5165, 0.1843], ["N", "1a", 0.1483, 0.7423, 0.9463], ["N", "1a", 0.2353, 0.6908, 0.5924], ["N", "1a", 0.3126, 0.1074, 0.4931], ["N", "1a", 0.3179, 0.9773, 0.1759], ["N", "1a", 0.361, 0.192, 0.9203], ["N", "1a", 0.5287, 0.5154, 0.4095], ["N", "1a", 0.58, 0.5184, 0.7035], ["N", "1a", 0.6027, 0.9222, 0.9285], ["N", "1a", 0.6729, 0.1575, 0.1023], ["N", "1a", 0.6773, 0.7751, 0.5307], ["N", "1a", 0.8033, 0.5568, 0.0105], ["N", "1a", 0.8655, 0.7803, 0.1954], ["N", "1a", 0.9076, 0.2005, 0.4338], ["N", "1a", 0.9765, 0.016, 0.6976]], "relaxed_in": "r²SCAN", "starting_structure": "a guess, made by putting other elements into a known structure and scaling its cell", "slab": {"atoms": 128, "thickness_A": 12.7, "surface_cell": {"a": 9.01, "b": 18.63, "gamma": 96.1}}}, "values": {"mean_surface_energy_J_per_m2": 0.83, "work_function_eV": [2.27, 2.07], "mean_tensile_surface_stress_averaged_over_directions_N_per_m": 0.7, "outer_atoms_move_out_from_slab_middle_A": [{"Sr": -0.01}, {"Sr": 0.2}], "moment_within_spheres_of_topmost_atoms_μB": [{"Mn": 0.03}, {"Mn": 0.56}], "their_moment_within_spheres_in_the_crystal_μB": [{"Mn": 1.03}, {"Mn": 0.64}]}, "ground_state": {"method": "r²SCAN", "program": "dft", "energy_above_hull_meV_per_atom": 84, "magnetic_order": "ferromagnetic", "kind_of_order_is_decided_in_this_method": false}, "notes_on_the_results": {"notes": ["Relaxing moves N atoms by up to 1.3 Å, so the values are of a face that has rearranged, and may no longer end as it was cut.", "The final run leaves forces of up to 0.23 eV/Å, so the slab isn't fully relaxed.", "The cut breaks 19.2 Sr–N (2.49 to 3.08 Å) bonds per nm², besides 2.4 Sr–N (3.22 Å) contacts, for the two new faces together.", "Another cut of this face, which the learned potential puts about as low or lower, wasn't calculated to the end or failed a check.", "The remaining notes are on the crystal's structure and ground state.", "The crystal's relaxation began in space group Pmn2_1 with 16 atoms in the primitive cell, and didn't keep that symmetry.", "The magnetic order is undecided, since an order that lay near or below parallel spins in rougher runs has no final run on this structure.", "Without a U, r²SCAN may turn an insulating nitride with moments into a metal: in our tests HSE06 opened a gap of over 0.3 eV in 12 of 40 such metals."]}, "run_times": {"this_property": ["The learned potential PET-OMat, first guess at the structure, which DFT may not use (64 atoms): 33 s on 4 vCPUs (AMD EPYC).", "The learned potential PET-OMat, screening and relaxations of candidate slabs, 6 runs: from 9 s (at most 96 atoms) to 12 min (at most 172 atoms, 8 faces) on 16 vCPUs, summing to 23 min.", "r²SCAN relaxation in a fixed cell, 2 runs (128 atoms, 8 k-points, spin-polarised, cell with vacuum): 15 min (12 steps) and 18 min (7 steps) on 16 vCPUs.", "r²SCAN relaxation in a fixed cell, 3 runs (128 atoms, 12 k-points, spin-polarised, cell with vacuum): from 16 min (6 steps) to 27 min (12 steps) on 32 vCPUs (Intel Xeon), summing to 61 min.", "r²SCAN single point, 3 runs (spin-polarised): from 6.1 min to 15 min (both of those: 128 atoms, 18 k-points, cell with vacuum) on 16 vCPUs, summing to 28 min.", "r²SCAN single point, 5 runs (spin-polarised): from 10 min (64 atoms, 240 k-points) to 32 min (128 atoms, 30 k-points, cell with vacuum) on 32 vCPUs (Intel Xeon), summing to 96 min.", "Together these used 106 vCPU-hours.", "These runs were for 5 cuts of its faces together."]}}